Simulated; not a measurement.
{"material": "amorphous B₁O₁.₀₉N₀.₂₇ on GaN", "family": "amorphous insulators on GaN and silicon carbide", "design": {"channel": "GaN", "host": "B", "guest": null, "share": 0.2, "nitrogen": 0.2}, "what": "one cell of amorphous B₁O₁.₀₉N₀.₂₇", "formula": "B58N16O63", "method": "Quenched from the melt with the learned potential PET-MAD, which also gave the vibrations, and relaxed with its cell in r²SCAN (our DFT code). The gap with vibrations is from one snapshot, so its difference from the gap at rest is noisy. A gap is at Γ. It passes over one filled level for every 20 anions, and up to as many empty ones that are spread over fewer than ten atoms. The optical permittivity is from r²SCAN in VASP.", "check_against_measurements": {"summary": "Barriers for holes were compared with 18 photoemission values from three groups, mostly of simple oxides on GaN. A change of insulator within one group's values was 0.63 eV off, against 1.03 eV for predicting no change, but among the metal oxides alone it was hardly better than predicting no change. Barriers for electrons failed the same check (1.6 eV off, no better than no change), and oxynitrides, the interface's own dipole and the other properties are unchecked.", "properties": {"barrier for holes": {"bar": "missed, with an error in a change of 0.63 eV, where 0.5 was allowed and predicting no change gives 1.03", "least_change_taken_as_resolved": "0.65 eV"}}, "failed": {"barrier for electrons": "an error in a change of 1.63 eV, against a bar of 0.50 and 1.60 for predicting no change"}}, "known_limit": "Against 12 measured cases on GaN and SiC, ten of this method's conduction edges were within about 0.8 eV, as often high as low. MgO's was about 3 eV too low, and that of an oxide of Al and Ti 1.5 eV too high. So a change in the barrier for electrons between insulators was no better than predicting none.", "caveats": ["By our own rule, a cell is partly crystallised if its cations' strongest Bragg peak is over half a perfect crystal's. Glassy ones have 0.15 to 0.4 of it, and some lie between.", "The hybrid's gaps of these glasses can miss those of real films by about 2 eV either way. Silica's is 9.9 eV against a measured 8.9 (Afanas'ev and Stesmans, 2000), and MgO's barriers on GaN are 2.3 eV for holes and 0.1 for electrons, against a measured 1.2 and 2.8 (Supardan and colleagues, 2019)."], "quench_ps": 13.8, "partly_crystallised": false, "density_g_cm3": 1.736, "optical_permittivity_zz": 2.284, "gap_ev": {"r2scan": 5.649, "hse06": 6.559, "dielectric_dependent_pbe0": 8.946, "dielectric_dependent_pbe0_with_vibrations": 8.677}, "cations": {"B": {"anions_around": 2.897, "median_bond_angstrom": 1.375}}, "largest_force_left_ev_angstrom": 0.297, "structure_from_learned_potential": {"lattice_angstrom": [[12.375, 0.0, 0.0], [0.0, 12.375, 0.0], [0.0, 0.0, 12.375]], "sites_fractional": [["O", 0.327, 0.321, 0.3704], ["O", 0.1891, 0.0025, 0.9118], ["B", 0.2351, 0.3333, 0.5668], ["O", 0.6993, 0.6938, 0.6881], ["O", 0.9933, 0.7912, 0.2185], ["B", 0.1528, 0.9009, 0.6817], ["O", 0.839, 0.8877, 0.1688], ["B", 0.5838, 0.2131, 0.4967], ["B", 0.1651, 0.476, 0.4615], ["O", 0.3113, 0.8818, 0.093], ["N", 0.6811, 0.0076, 0.1542], ["B", 0.775, 0.2429, 0.2475], ["B", 0.7541, 0.6004, 0.6728], ["B", 0.6682, 0.9657, 0.9334], ["N", 0.0554, 0.7011, 0.8702], ["O", 0.7703, 0.7867, 0.8362], ["B", 0.7423, 0.1289, 0.5903], ["B", 0.4069, 0.1227, 0.1598], ["N", 0.8165, 0.132, 0.5038], ["B", 0.2851, 0.6721, 0.6732], ["N", 0.3069, 0.0588, 0.1729], ["O", 0.2599, 0.8258, 0.4249], ["B", 0.8061, 0.8206, 0.9355], ["O", 0.332, 0.0692, 0.7583], ["B", 0.3177, 0.7602, 0.4929], ["N", 0.1076, 0.1637, 0.9938], ["O", 0.6971, 0.5067, 0.6866], ["N", 0.6309, 0.301, 0.435], ["O", 0.5013, 0.3436, 0.2886], ["B", 0.2789, 0.9469, 0.1776], ["O", 0.6803, 0.5911, 0.293], ["O", 0.7909, 0.3629, 0.7714], ["O", 0.5807, 0.0114, 0.9849], ["B", 0.1956, 0.1054, 0.9419], ["O", 0.4821, 0.1761, 0.4713], ["O", 0.7278, 0.4713, 0.434], ["B", 0.4489, 0.0772, 0.5126], ["B", 0.5878, 0.0363, 0.0912], ["B", 0.1162, 0.28, 0.9839], ["B", 0.6198, 0.3852, 0.9615], ["O", 0.3977, 0.5327, 0.0602], ["B", 0.046, 0.5113, 0.2877], ["O", 0.5073, 0.9854, 0.4956], ["B", 0.8613, 0.7569, 0.4327], ["B", 0.0587, 0.7086, 0.252], ["O", 0.4438, 0.4044, 0.7009], ["B", 0.9698, 0.5649, 0.6864], ["B", 0.7468, 0.4073, 0.6792], ["B", 0.6018, 0.3152, 0.32], ["O", 0.6348, 0.1629, 0.5799], ["B", 0.7985, 0.1316, 0.4022], ["N", 0.7346, 0.4147, 0.9692], ["B", 0.6645, 0.5517, 0.3929], ["B", 0.7318, 0.7895, 0.7336], ["B", 0.1002, 0.4231, 0.968], ["O", 0.6085, 0.0226, 0.3368], ["B", 0.4994, 0.4931, 0.0809], ["O", 0.9994, 0.5294, 0.7853], ["O", 0.7635, 0.0814, 0.6878], ["O", 0.8949, 0.4197, 0.0862], ["O", 0.4043, 0.7141, 0.1501], ["O", 0.9293, 0.6694, 0.452], ["O", 0.2032, 0.6647, 0.7495], ["O", 0.685, 0.9175, 0.4721], ["O", 0.208, 0.9849, 0.6394], ["N", 0.8667, 0.5958, 0.6403], ["B", 0.74, 0.8701, 0.5542], ["B", 0.6646, 0.5524, 0.1901], ["B", 0.7033, 0.3762, 0.4864], ["B", 0.2441, 0.25, 0.3953], ["O", 0.2136, 0.1664, 0.3284], ["O", 0.9895, 0.4198, 0.2581], ["B", 0.3418, 0.1573, 0.8228], ["B", 0.9994, 0.7811, 0.9337], ["O", 0.1093, 0.341, 0.8895], ["O", 0.4048, 0.2445, 0.7949], ["O", 0.3552, 0.0736, 0.5673], ["O", 0.1577, 0.7284, 0.2964], ["B", 0.687, 0.0505, 0.2634], ["B", 0.9395, 0.6233, 0.5506], ["B", 0.6003, 0.9756, 0.4366], ["O", 0.8355, 0.7923, 0.3327], ["O", 0.0364, 0.5856, 0.5968], ["O", 0.5596, 0.5404, 0.1589], ["O", 0.751, 0.5331, 0.127], ["B", 0.7222, 0.9885, 0.7283], ["B", 0.1323, 0.9133, 0.8851], ["B", 0.4994, 0.6542, 0.4593], ["B", 0.3673, 0.6355, 0.0771], ["O", 0.7487, 0.3524, 0.5846], ["O", 0.5869, 0.5948, 0.4615], ["O", 0.1168, 0.3605, 0.0618], ["O", 0.0164, 0.9084, 0.4241], ["B", 0.4081, 0.5035, 0.6893], ["O", 0.623, 0.327, 0.8656], ["O", 0.286, 0.1656, 0.9179], ["B", 0.7303, 0.3636, 0.8621], ["O", 0.5306, 0.4079, 0.0186], ["B", 0.0432, 0.5842, 0.8705], ["N", 0.7453, 0.9009, 0.9943], ["O", 0.0683, 0.8622, 0.616], ["B", 0.1406, 0.7389, 0.7998], ["B", 0.7598, 0.9315, 0.1078], ["O", 0.2174, 0.4419, 0.5485], ["O", 0.0246, 0.6052, 0.2336], ["N", 0.369, 0.5965, 0.6776], ["N", 0.1174, 0.5013, 0.3756], ["O", 0.1974, 0.2586, 0.4945], ["B", 0.3321, 0.7764, 0.0883], ["N", 0.4145, 0.71, 0.4618], ["B", 0.211, 0.8205, 0.3267], ["O", 0.9109, 0.0959, 0.0264], ["O", 0.0507, 0.879, 0.9507], ["B", 0.4003, 0.2972, 0.2895], ["B", 0.7944, 0.4566, 0.0583], ["N", 0.3668, 0.2212, 0.2113], ["N", 0.1594, 0.8543, 0.788], ["O", 0.2198, 0.9087, 0.2606], ["B", 0.3006, 0.0417, 0.6565], ["B", 0.0458, 0.8894, 0.5164], ["O", 0.2931, 0.697, 0.0172], ["N", 0.7236, 0.887, 0.6697], ["O", 0.286, 0.2984, 0.6576], ["O", 0.2742, 0.7516, 0.5963], ["O", 0.8175, 0.7974, 0.5258], ["O", 0.6775, 0.9901, 0.8284], ["O", 0.6816, 0.3053, 0.2426], ["O", 0.0785, 0.5281, 0.959], ["N", 0.7686, 0.1318, 0.2946], ["B", 0.0044, 0.123, 0.0127], ["O", 0.8706, 0.2827, 0.2183], ["B", 0.2791, 0.1494, 0.2421], ["B", 0.9189, 0.3797, 0.1873], ["B", 0.3771, 0.3152, 0.7176], ["O", 0.8972, 0.7701, 0.9739], ["B", 0.8904, 0.822, 0.2402], ["O", 0.5094, 0.1009, 0.1353]]}, "structure_after_r2scan": {"lattice_angstrom": [[11.847, -0.124, 0.057], [-0.124, 13.022, 0.501], [0.057, 0.501, 11.551]], "sites_fractional": [["O", 0.3461, 0.3144, 0.381], ["O", 0.08, 0.0461, 0.8623], ["B", 0.2228, 0.3252, 0.5848], ["O", 0.6596, 0.6449, 0.715], ["O", 0.9954, 0.7909, 0.2043], ["B", 0.1838, 0.9228, 0.6842], ["O", 0.832, 0.885, 0.1684], ["B", 0.6471, 0.1962, 0.4976], ["B", 0.1608, 0.4761, 0.4818], ["O", 0.3822, 0.9181, 0.0906], ["N", 0.6874, 0.0105, 0.1325], ["B", 0.8004, 0.2309, 0.2266], ["B", 0.7304, 0.5693, 0.6903], ["B", 0.6597, 0.9554, 0.9049], ["N", 0.0673, 0.7231, 0.9165], ["O", 0.7221, 0.7526, 0.853], ["B", 0.8024, 0.0774, 0.5673], ["B", 0.4344, 0.1313, 0.1608], ["N", 0.8843, 0.0935, 0.4776], ["B", 0.2864, 0.6858, 0.6991], ["N", 0.3356, 0.0626, 0.1914], ["O", 0.2703, 0.8329, 0.4162], ["B", 0.776, 0.7992, 0.9387], ["O", 0.3271, 0.0596, 0.8153], ["B", 0.3178, 0.7617, 0.4954], ["N", 0.0331, 0.208, 0.9492], ["O", 0.6865, 0.4717, 0.6909], ["N", 0.6858, 0.2864, 0.4259], ["O", 0.5304, 0.3459, 0.298], ["B", 0.312, 0.9581, 0.173], ["O", 0.6103, 0.5763, 0.292], ["O", 0.795, 0.3435, 0.7906], ["O", 0.5886, 0.0243, 0.9487], ["B", 0.1113, 0.1312, 0.9127], ["O", 0.5361, 0.1661, 0.486], ["O", 0.7153, 0.4696, 0.4303], ["B", 0.5019, 0.0749, 0.5471], ["B", 0.5986, 0.0505, 0.0594], ["B", 0.0909, 0.3065, 0.9622], ["B", 0.6001, 0.4001, 0.96], ["O", 0.4041, 0.5988, 0.9831], ["B", 0.0507, 0.523, 0.2921], ["O", 0.5342, 0.9821, 0.5123], ["B", 0.8295, 0.7047, 0.4159], ["B", 0.0627, 0.711, 0.245], ["O", 0.3997, 0.407, 0.7514], ["B", 0.9555, 0.5882, 0.7293], ["B", 0.7585, 0.3898, 0.6872], ["B", 0.6349, 0.3033, 0.3099], ["O", 0.7077, 0.138, 0.5774], ["B", 0.8545, 0.1066, 0.3714], ["N", 0.7198, 0.4247, 0.9754], ["B", 0.6277, 0.5312, 0.4], ["B", 0.6949, 0.7414, 0.7409], ["B", 0.1209, 0.4413, 0.9734], ["O", 0.6298, 0.0319, 0.3326], ["B", 0.4945, 0.5436, 0.0235], ["O", 0.9799, 0.5702, 0.8422], ["O", 0.8052, 0.991, 0.6436], ["O", 0.8935, 0.4316, 0.0853], ["O", 0.4587, 0.7852, 0.9739], ["O", 0.9167, 0.644, 0.4574], ["O", 0.232, 0.7049, 0.8015], ["O", 0.687, 0.887, 0.4452], ["O", 0.284, 0.969, 0.6525], ["N", 0.8507, 0.5864, 0.6676], ["B", 0.71, 0.8113, 0.5307], ["B", 0.6389, 0.5526, 0.1824], ["B", 0.7312, 0.3717, 0.4815], ["B", 0.2549, 0.2485, 0.4066], ["O", 0.2311, 0.1629, 0.3471], ["O", 0.9987, 0.4324, 0.2649], ["B", 0.3141, 0.1509, 0.8607], ["B", 0.9785, 0.7875, 0.9512], ["O", 0.1212, 0.3833, 0.8751], ["O", 0.3828, 0.2368, 0.8402], ["O", 0.4397, 0.0832, 0.6447], ["O", 0.1604, 0.7324, 0.2986], ["B", 0.7069, 0.0506, 0.2439], ["B", 0.9289, 0.6178, 0.5721], ["B", 0.6159, 0.9666, 0.4304], ["O", 0.8211, 0.7408, 0.3034], ["O", 0.0305, 0.6155, 0.6353], ["O", 0.5659, 0.5871, 0.0974], ["O", 0.7343, 0.5016, 0.1629], ["B", 0.723, 0.9275, 0.6954], ["B", 0.0766, 0.9399, 0.8691], ["B", 0.477, 0.6288, 0.4775], ["B", 0.3881, 0.6982, 0.0006], ["O", 0.7872, 0.3532, 0.5846], ["O", 0.5505, 0.5542, 0.4853], ["O", 0.1096, 0.359, 0.0608], ["O", 0.9658, 0.8559, 0.4616], ["B", 0.3711, 0.5024, 0.725], ["O", 0.6103, 0.3221, 0.8858], ["O", 0.2207, 0.1635, 0.93], ["B", 0.7247, 0.3532, 0.8836], ["O", 0.5038, 0.4457, 0.9896], ["B", 0.057, 0.6114, 0.9139], ["N", 0.7317, 0.8915, 0.9811], ["O", 0.1003, 0.9329, 0.6005], ["B", 0.153, 0.7704, 0.838], ["B", 0.7539, 0.9268, 0.095], ["O", 0.2041, 0.4296, 0.5771], ["O", 0.0281, 0.6128, 0.227], ["N", 0.349, 0.5958, 0.6977], ["N", 0.1219, 0.5168, 0.3888], ["O", 0.1894, 0.2648, 0.5001], ["B", 0.3785, 0.8266, 0.0464], ["N", 0.4094, 0.7029, 0.4652], ["B", 0.2194, 0.8212, 0.313], ["O", 0.8171, 0.2001, 0.9925], ["O", 0.9977, 0.8928, 0.9426], ["B", 0.4283, 0.2936, 0.2999], ["B", 0.782, 0.455, 0.0708], ["N", 0.4, 0.2151, 0.2277], ["N", 0.1481, 0.8796, 0.8001], ["O", 0.2284, 0.899, 0.2261], ["B", 0.353, 0.0353, 0.7051], ["B", 0.0317, 0.8941, 0.5281], ["O", 0.3022, 0.7426, 0.0629], ["N", 0.7033, 0.8264, 0.653], ["O", 0.2737, 0.28, 0.6797], ["O", 0.2715, 0.758, 0.6068], ["O", 0.7443, 0.7193, 0.4947], ["O", 0.6636, 0.9547, 0.7881], ["O", 0.6948, 0.2761, 0.2162], ["O", 0.1196, 0.5431, 0.9824], ["N", 0.8045, 0.12, 0.2633], ["B", 0.9181, 0.2, 0.9702], ["O", 0.8972, 0.2867, 0.2226], ["B", 0.3066, 0.145, 0.2625], ["B", 0.9315, 0.388, 0.1904], ["B", 0.3519, 0.3099, 0.7579], ["O", 0.8721, 0.7509, 0.9807], ["B", 0.8839, 0.8036, 0.2249], ["O", 0.5275, 0.1223, 0.0984]]}, "run_times": ["r²SCAN and HSE06 on the channel's crystal in our DFT code (4 atoms): 11 s on 16 vCPUs (Intel Xeon).", "melt, quench and vibrations of the glass with PET-MAD, 6 runs (137 atoms): 1,628 to 3,449 s each on 4 vCPUs (AMD EPYC, Intel Xeon).", "r²SCAN relaxation of the glass in our DFT code, 6 runs (137 atoms): 357 to 791 s each on 16 vCPUs (AMD EPYC, Intel Xeon).", "levels of the glass in our DFT code, once with HSE06 and twice with dielectric-dependent PBE0, 6 runs (137 atoms): 206 to 301 s each on 16 vCPUs (AMD EPYC).", "melt and quench of the insulator on the channel with PET-MAD, 10 runs (318 atoms): 726 to 1,515 s each on 16 vCPUs (AMD EPYC, Intel Xeon).", "r²SCAN relaxation of the stack in our DFT code, 10 runs (408 atoms): 439 to 1,673 s each on 16 vCPUs (AMD EPYC, Intel Xeon)."]}